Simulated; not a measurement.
{"formula": "MgZrAu4", "space_group": "C2/m", "property": "plasma frequency and Fermi velocity", "method": {"name": "r²SCAN", "program": "The DFT code and BoltzTraP2 26.3.1", "known_error": "In our tests on 28 metals, its plasma frequencies missed the measured ones by 13% in the median and were mostly too high, most of all in the magnets Fe and FeSn, at 1.7 and 2.6 times the measured."}, "notes": ["BoltzTraP2 interpolated the bands from 516 irreducible k-points. The sums over the Fermi surface are at 300 K, without spin–orbit coupling. The plasma frequency is Drude's, unscreened. All electrons are taken to have one mean free path λ, which isn't calculated. Correlations that make electrons heavier are left out."], "values": {"plasma_frequency_eV": 4.34, "rms_fermi_velocity_1e5_m_per_s": 6.09, "resistivity_times_mean_free_path_1e-16_ohm_m2": 17.2, "lowest_plasma_frequency_eV": 3.54, "highest_plasma_frequency_eV": 4.82, "resistivity_times_mean_free_path_along_best_axis_1e-16_ohm_m2": 13.6, "resistivity_times_mean_free_path_along_worst_axis_1e-16_ohm_m2": 23.7}, "structure": {"cell": {"a": 9.401, "b": 3.543, "c": 7.048, "beta": 111.5}, "sites": [["Mg", "2a", 0, 0, 0], ["Zr", "2c", 0, 0, 0.5], ["Au", "4i", 0.3359, 0, 0.6687], ["Au", "4i", 0.3369, 0, 0.1666]], "relaxed_in": "r²SCAN", "starting_structure": "a calculated one from the Alexandria database"}, "ground_state": {"method": "r²SCAN", "program": "dft", "energy_above_hull_meV_per_atom": 30, "magnetic_order": "none"}, "notes_on_the_results": {"notes": ["The plasma frequency is 4.82 eV at 13° from c, 4.57 along b and 3.54 at 13° from the normal to the bc plane, with a root mean square of 4.34. On their own k-mesh, these sums have 0.36 states per eV and atom at the Fermi level.", "The resistivity times λ is 13.6 × 10⁻¹⁶ Ω m² at 14° from c, 17.0 along b and 23.7 at 14° from the normal to the bc plane, with a harmonic mean of 17.2.", "The remaining notes are on the crystal's structure and ground state.", "The crystal lies 30 meV per atom above another structure of this formula, one built by analogy with a form of MgPdAu₄, in space group Cmmm."]}, "run_times": {"this_property": ["r²SCAN single point with band energies, 3 runs (6 atoms, 480 k-points): from 6 s (bands at 209 k-points) to 11 s (bands at 320 k-points) on 16 vCPUs (AMD EPYC), summing to 27 s.", "BoltzTraP2, band interpolation and Boltzmann transport, 2 runs (6 atoms, 3 bands): 9 s (209 irreducible k-points) and 9 s (516 irreducible k-points) on 4 vCPUs (AMD EPYC).", "Together these used 8.4 vCPU-minutes."]}}